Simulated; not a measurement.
{"formula": "Ca3Cr2Si3O12", "space_group": "Ia-3d", "property": "relaxed structure and ground state", "method": {"name": "r²SCAN+rVV10", "program": "dft", "in_general": "The crystal is relaxed with density functional theory in a plane-wave PAW code, using r²SCAN+rVV10, with spin. That is r²SCAN, a meta-GGA functional, with the nonlocal rVV10 term for dispersion forces. DFT starts from a learned potential's guess (PET-MAD or PET-OMat) where that lies near the starting structure, and from the starting structure too where the guess goes far. A few collinear magnetic orders are tried wherever a moment survives, and the relaxation keeps the starting symmetry unless such an order lowers it. All this is at 0 K, for perfectly ordered crystals, without zero-point energy, spin–orbit coupling or a Hubbard U."}, "structure": {"cell": {"a": 11.969}, "sites": [["Ca", "24c", 0.125, 0, 0.25], ["Cr", "16a", 0, 0, 0], ["Si", "24d", 0.375, 0, 0.25], ["O", "96h", 0.0392, 0.0483, 0.6543]], "relaxed_in": "r²SCAN+rVV10", "starting_structure": "a measured one from the Crystallography Open Database", "before_relaxation": {"space_group": "Ia-3d", "cell": {"a": 11.997}, "sites": [["Ca", "24c", 0.125, 0, 0.25], ["Cr", "16a", 0, 0, 0], ["Si", "24d", 0.375, 0, 0.25], ["O", "96h", 0.0392, 0.0477, 0.6543]]}}, "values": {"volume_Å3_per_atom": 10.72, "density_g_per_cm3": 3.88, "formation_energy_eV_per_atom": -3.151, "cohesive_energy_eV_per_atom": 6.29, "band_gap_eV": 3.38, "least_direct_gap_eV": 3.38, "magnetic_order": "antiferromagnetic", "net_spin_moment_μB_per_formula_unit": 0.0, "largest_atomic_spin_moment_μB": 2.43}, "measured": ["Measured at an unlisted temperature: a = 11.997 Å (Andrut and Wildner, Physics and Chemistry of Minerals, 2002; COD 9007149). The relaxed volume is 0.7% smaller. In the measured cell, the relaxed fractional coordinates put every atom within 0.01 Å of its measured place."], "notes_on_the_results": {"notes": ["Relaxed Ca₃Cr₂Si₃O₁₂: space group Ia-3d, 80 atoms in the primitive cell, 10.72 Å³ per atom, 3.88 g/cm³", "Neighbours: Ca has 8 O (4 at 2.35 and 4 at 2.48 Å). Cr has 6 O at 1.99 Å [CrO₆ octahedron]. Si has 4 O at 1.64 Å [SiO₄ tetrahedron, angles 103 to 113°]. O has 1 Si at 1.64 Å, 1 Cr at 1.99 Å (Si–O–Cr 134°) and 2 Ca at 2.35 and 2.48 Å. The shortest Ca–Si distance is 2.99 Å, Ca–Cr 3.35 Å, Cr–Si 3.35 Å, Ca–Ca 3.66 Å and Si–Si 3.66 Å.", "Formation energy: −3.151 eV per atom, from fcc Ca (space group Fm-3m), antiferromagnetic bcc Cr (space group Im-3m), Si (space group Fd-3m) and O₂ molecules.", "Magnetism: antiferromagnetic, with no net moment. Spins are opposed in all of the Cr–Cr pairs at 5.18 Å and in none at 5.98 Å. The spins form alternating (100) layers, 3.0 Å apart. The moments within atomic spheres, whose radii are about 0.4 of each atom's shortest bond and so grow with it, are Cr ±2.43 μB.", "This is the lowest state found from 16 collinear starts. On the structure relaxed from parallel spins, rougher runs with fewer k-points give the states these energies in meV per Cr, by the share of Cr–Cr pairs that are opposed: this order (all at 5.18 Å and none at 5.98 Å), −1.8; 3/4 at 5.18 Å and 1/4 at 5.98 Å, −0.9; half at 5.18 Å and 1/3 at 5.98 Å, −0.4; 5/8 at 5.18 Å and half at 5.98 Å, −0.3; parallel, 0. With the full k-points, and relaxed only where that promised a gain, this state lies 1.8 meV per Cr below parallel spins. Relaxing this order promised next to no gain, so its structure is the one to which the parallel start relaxed. The list leaves out further states, from 0.0 up.", "Band gap (r²SCAN+rVV10): 3.38 eV, direct, at H. The conduction bands are as low at a point near k = (0.59, 0, 0), to within 0.01 eV. Here k is in the reciprocal axes of the conventional cell."]}, "run_times": {"this_calculation": ["The learned potential PET-OMat, first guess at the structure, which DFT may not use (80 atoms): 15 s on 4 vCPUs (Intel Xeon).", "r²SCAN+rVV10 single point, 19 runs (spin-polarised): from 11 s (80 atoms, 2×2×2 k-mesh, light settings) to 81 s (80 atoms, 4×4×4 k-mesh) on 16 vCPUs (AMD EPYC), summing to 7.9 min.", "r²SCAN+rVV10 single point (80 atoms, 2×2×2 k-mesh, light settings): 15 s on 4 vCPUs (AMD EPYC).", "r²SCAN+rVV10 relaxation (80 atoms, 3×3×3 k-mesh, spin-polarised, 5 steps): 22 s on 16 vCPUs (AMD EPYC).", "r²SCAN+rVV10 single point with band energies, 2 runs (80 atoms, 4×4×4 k-mesh, spin-polarised): 46 s (bands at 8 k-points) and 62 s (bands at 12 k-points) on 16 vCPUs (AMD EPYC).", "Together these used 2.7 vCPU-hours."]}}